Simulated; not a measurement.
{"formula": "KAgHgBr5", "space_group": "C2/c", "property": "relaxed structure and formation energy", "method": {"name": "r²SCAN+rVV10", "program": "dft"}, "notes": ["A learned potential took the relaxation's first steps, and DFT finished it. No distortion of lower symmetry was looked for, except any that an order of spins or orbitals brings, so the crystal may be unstable against one.", "The values with spin–orbit coupling rest on a further run, with no atom moved. All the others leave it out.", "The hull is built from a list of measured and predicted phases of these elements, in the same method. Most of those were relaxed by a learned potential and then loosely by DFT, which in a few left the potential's cell as it was.", "In our tests the cohesive energies of 22 transition metals missed by 0.4 eV per atom on average, and a compound carries its elements' errors in proportion.", "The states at the Fermi level are averaged over about 0.1 eV.", "A label such as Br1 counts that element's sites, in the structure's order.", "The formation energy is relative to bcc K, fcc Ag, solid Hg and solid Br₂.", "Our list of phases has no other structure of this formula, so none was compared.", "By the formula's charges, there are holes on its Ag, its Hg or its anions, which r²SCAN+rVV10 may spread too far. So the real crystal may have moments or a gap, as most other salts with such holes do in our calculations."], "values": {"formation_energy_eV_per_atom": -0.779, "energy_above_hull_meV_per_atom": 57, "cohesive_energy_eV_per_atom": 2.31, "band_gap_eV": 0.0, "states_at_fermi_level_per_eV_per_atom": 0.23, "unenhanced_sommerfeld_coefficient_mJ_per_K2_per_mol_of_atoms": 0.54, "density_g_per_cm3": 4.8, "volume_Å3_per_atom": 32.32, "magnetic_order": "none", "formation_energy_with_spin_orbit_eV_per_atom": -0.778, "band_gap_with_spin_orbit_eV": 0.0, "states_at_fermi_level_with_spin_orbit_per_eV_per_atom": 0.23, "dimensions_of_bonding": 3, "is_polar": false, "nearest_neighbours_Å": {"Hg–Br": 2.59, "Ag–Br": 2.6, "K–Br": 3.33}, "neighbours": {"K": "7 Br at 3.33 to 3.40 Å", "Ag": "6 Br (2 at 2.60, 2 at 2.62 and 2 at 3.04 Å) [AgBr₆ octahedron, uneven bonds, angles 80 to 100°]", "Hg": "4 Br (2 at 2.59 and 2 at 2.68 Å) [HgBr₄, with angles of 96, 99, 106 and 131°]", "Br1": "2 Ag at 2.62 Å (140° apart) and 1 K at 3.40 Å", "Br2": "1 Hg at 2.59 Å, 1 Ag at 3.04 Å and 2 K at 3.33 and 3.36 Å", "Br3": "1 Ag at 2.60 Å, 1 Hg at 2.68 Å (Ag–Br–Hg 122°) and 1 K at 3.39 Å"}, "lowest_mixture_of_other_formulas": [{"formula": "KAgBr3", "space_group": "Pnma", "share_of_atoms": 0.625, "formation_energy_eV_per_atom": -1.013, "structure_is_from": "Alexandria"}, {"formula": "HgBr2", "space_group": "Cmc2_1", "share_of_atoms": 0.375, "formation_energy_eV_per_atom": -0.542, "structure_is_from": "the Materials Project"}], "energy_above_that_mixture_meV_per_atom": 57}, "structure": {"cell": {"a": 8.462, "b": 13.302, "c": 9.829, "beta": 110.8}, "sites": [["K", "4e", 0, 0.3232, 0.25], ["Ag", "4a", 0, 0, 0], ["Hg", "4e", 0, 0.6636, 0.25], ["Br", "4e", 0, 0.0675, 0.25], ["Br", "8f", 0.0889, 0.2187, 0.58], ["Br", "8f", 0.1795, 0.4707, 0.9477]], "relaxed_in": "r²SCAN+rVV10", "before_relaxation": {"source": "a calculated one from the Alexandria database", "space_group": "C2/c", "cell": {"a": 8.853, "b": 13.685, "c": 10.142, "beta": 112.48}, "sites": [["K", "4e", 0, 0.3182, 0.25], ["Ag", "4a", 0, 0, 0], ["Hg", "4e", 0, 0.6701, 0.25], ["Br", "4e", 0, 0.0592, 0.25], ["Br", "8f", 0.0933, 0.224, 0.5807], ["Br", "8f", 0.1869, 0.4711, 0.9331]]}}, "notes_on_the_results": {"notes": ["Through its 6 Br, Ag shares corners with 2 Ag (Ag–Br–Ag 140°) and 4 Hg. Through its 4 Br, Hg shares corners with 4 Ag. That count leaves out K.", "No lower state came from starting with parallel or opposed spins.", "It has no gap, as the valence and conduction bands overlap, by at least 0.36 eV.", "With spin–orbit coupling it has no gap, as the valence and conduction bands overlap by at least 0.35 eV. Without it there is none, as they overlap by at least 0.36 eV. The two overlaps come from different k-points, so a change in them needn't all be the coupling's."], "on_the_method": {"known_error": "On compounds with a large volume per atom in our tests, it missed measured formation enthalpies by 0.06 eV per atom and volumes by 1.7% on average. Its competing phases and elements may have used any of our builds. Put on one zero, their energies agreed within 0.13 meV per atom in nine of ten, but about one magnetic run in fifty ended in another state."}}, "run_times": {"relaxation_and_ground_state": ["The learned potential PET-MAD, first guess at the structure, which DFT may not use (16 atoms): 9 s on 4 vCPUs (AMD EPYC).", "r²SCAN+rVV10 single point, 13 runs: from 7 s (16 atoms, 45 k-points, light settings) to 33 s (16 atoms, 45 k-points, spin-polarised, light settings) on 16 vCPUs, summing to 4.1 min.", "r²SCAN+rVV10 relaxation, 2 runs (16 atoms): 25 s (45 k-points, 7 steps) and 29 s (96 k-points, 5 steps) on 16 vCPUs (Intel Xeon).", "r²SCAN+rVV10 single point with band energies, 3 runs (16 atoms, 100 k-points): from 16 s (bands at 38 k-points) to 31 s (bands at 166 k-points) on 16 vCPUs (Intel Xeon), summing to 68 s.", "r²SCAN+rVV10 single point with density of states (16 atoms, 45 k-points, 360-point k-mesh for the density of states): 30 s on 16 vCPUs (Intel Xeon).", "r²SCAN+rVV10+SOC single point with density of states (16 atoms, 45 k-points, 360-point k-mesh for the density of states): 2.0 min on 16 vCPUs (Intel Xeon).", "r²SCAN+rVV10+SOC single point with band energies (16 atoms, 45 k-points, bands at 12 k-points): 32 s on 16 vCPUs (Intel Xeon).", "Together these used 2.5 vCPU-hours."]}}